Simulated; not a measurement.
{"formula": "MgTiMoO6", "space_group": "P4_2nm", "property": "infrared spectrum", "method": {"name": "r²SCAN, from the harmonic vibrations at Γ and the Born charges", "program": "dft", "known_error": "In our tests of r²SCAN on 200 measured infrared and Raman lines of 41 crystals, half of the frequencies were within 1.6% and nine in ten within 7%, soft ones worst, but no intensity was compared with a measurement."}, "notes": ["By symmetry, the optical modes are 3B1 + 9B2, seen in Raman spectra alone; 8A1 + 14E, seen in both Raman and infrared spectra; and 3A2, seen in neither.", "Only a few kinds of bond are examined in naming a mode's motion, so it may also stretch others.", "The lines are at their harmonic, transverse frequencies, and a negative one is imaginary. Stability away from Γ wasn't calculated. Intensities are areas, averaged over directions and for a mole of the formula as it's written. A relative one has the largest as 100, and is null where symmetry forbids the line. Brackets give the direction of the field that is absorbed. Only the main shares of the kinetic energy are given.", "The remaining notes are on the crystal's structure and ground state.", "The gap in r²SCAN is typically 20 to 30% too narrow, by our tests."], "caution": "Some of these results are doubtful; see the notes after them.", "structure": {"cell": {"a": 4.651, "c": 8.913}, "sites": [["Mg", "2a", 0, 0, 0], ["Ti", "2a", 0, 0, 0.3303], ["Mo", "2a", 0, 0, 0.6665], ["O", "4c", 0.1876, 0.1876, 0.5017], ["O", "4c", 0.2017, 0.2017, 0.8175], ["O", "4c", 0.2065, 0.2065, 0.1747]], "relaxed_in": "r²SCAN", "starting_structure": "a calculated one from the Alexandria database"}, "values": {"infrared_active_lines": 22, "strongest_line_cm-1": null, "as_calculated_for_the_unstable_structure": {"strongest_line_cm-1": 119, "its_intensity_km_per_mol": 7837, "total_intensity_km_per_mol": 20453, "highest_polar_longitudinal_frequency_cm-1": 857, "lines": [{"frequency_cm-1": -179, "symmetry": "E (⊥ c)", "relative_intensity": 4, "raman_active": true, "kinetic_energy": "Ti 46%, Mo 40%"}, {"frequency_cm-1": 119, "symmetry": "E (⊥ c)", "relative_intensity": 100, "raman_active": true, "kinetic_energy": "O 54%, Ti 35%"}, {"frequency_cm-1": 135, "symmetry": "B1", "relative_intensity": null, "raman_active": true, "kinetic_energy": "O 100%"}, {"frequency_cm-1": 166, "symmetry": "B2", "relative_intensity": null, "raman_active": true, "kinetic_energy": "Mo 47%, Ti 25%"}, {"frequency_cm-1": 180, "symmetry": "E (⊥ c)", "relative_intensity": 7, "raman_active": true, "kinetic_energy": "O 43%, Mo 25%, Mg 22%"}, {"frequency_cm-1": 200, "symmetry": "A1 (∥ c)", "relative_intensity": 79, "raman_active": true, "kinetic_energy": "O 58%, Ti 35%", "motion": "stretches Ti–O"}, {"frequency_cm-1": 201, "symmetry": "A2", "relative_intensity": null, "raman_active": false, "kinetic_energy": "O 100%"}, {"frequency_cm-1": 202, "symmetry": "E (⊥ c)", "relative_intensity": 3, "raman_active": true, "kinetic_energy": "O 55%, Mg 32%"}, {"frequency_cm-1": 214, "symmetry": "A2", "relative_intensity": null, "raman_active": false, "kinetic_energy": "O 100%"}, {"frequency_cm-1": 260, "symmetry": "E (⊥ c)", "relative_intensity": 3, "raman_active": true, "kinetic_energy": "O 42%, Ti 24%, Mg 20%"}, {"frequency_cm-1": 288, "symmetry": "B2", "relative_intensity": null, "raman_active": true, "kinetic_energy": "O 36%, Ti 28%, Mo 27%"}, {"frequency_cm-1": 299, "symmetry": "E (⊥ c)", "relative_intensity": 0, "raman_active": true, "kinetic_energy": "Mg 48%, Mo 28%, O 18%"}, {"frequency_cm-1": 318, "symmetry": "E (⊥ c)", "relative_intensity": 3, "raman_active": true, "kinetic_energy": "O 83%, Mg 15%"}, {"frequency_cm-1": 322, "symmetry": "B1", "relative_intensity": null, "raman_active": true, "kinetic_energy": "O 100%"}, {"frequency_cm-1": 357, "symmetry": "A1 (∥ c)", "relative_intensity": 3, "raman_active": true, "kinetic_energy": "Mo 48%, Ti 34%, O 18%"}, {"frequency_cm-1": 362, "symmetry": "E (⊥ c)", "relative_intensity": 3, "raman_active": true, "kinetic_energy": "Mg 44%, O 22%, Ti 17%"}, {"frequency_cm-1": 388, "symmetry": "B2", "relative_intensity": null, "raman_active": true, "kinetic_energy": "Mg 58%, O 23%, Ti 18%"}, {"frequency_cm-1": 391, "symmetry": "A1 (∥ c)", "relative_intensity": 2, "raman_active": true, "kinetic_energy": "Mg 87%"}, {"frequency_cm-1": 411, "symmetry": "E (⊥ c)", "relative_intensity": 0, "raman_active": true, "kinetic_energy": "O 91%"}, {"frequency_cm-1": 418, "symmetry": "E (⊥ c)", "relative_intensity": 6, "raman_active": true, "kinetic_energy": "O 87%", "motion": "stretches Ti–O"}, {"frequency_cm-1": 426, "symmetry": "B1", "relative_intensity": null, "raman_active": true, "kinetic_energy": "O 100%"}, {"frequency_cm-1": 426, "symmetry": "B2", "relative_intensity": null, "raman_active": true, "kinetic_energy": "O 86%"}, {"frequency_cm-1": 450, "symmetry": "A2", "relative_intensity": null, "raman_active": false, "kinetic_energy": "O 100%"}, {"frequency_cm-1": 459, "symmetry": "E (⊥ c)", "relative_intensity": 0, "raman_active": true, "kinetic_energy": "O 92%"}, {"frequency_cm-1": 467, "symmetry": "A1 (∥ c)", "relative_intensity": 0, "raman_active": true, "kinetic_energy": "O 94%"}, {"frequency_cm-1": 498, "symmetry": "E (⊥ c)", "relative_intensity": 22, "raman_active": true, "kinetic_energy": "O 97%", "motion": "stretches Mo–O"}, {"frequency_cm-1": 513, "symmetry": "B2", "relative_intensity": null, "raman_active": true, "kinetic_energy": "O 93%", "motion": "stretches Ti–O"}, {"frequency_cm-1": 530, "symmetry": "A1 (∥ c)", "relative_intensity": 3, "raman_active": true, "kinetic_energy": "O 98%"}, {"frequency_cm-1": 547, "symmetry": "E (⊥ c)", "relative_intensity": 18, "raman_active": true, "kinetic_energy": "O 75%", "motion": "stretches Mo–O"}, {"frequency_cm-1": 555, "symmetry": "B2", "relative_intensity": null, "raman_active": true, "kinetic_energy": "O 90%"}, {"frequency_cm-1": 564, "symmetry": "A1 (∥ c)", "relative_intensity": 0, "raman_active": true, "kinetic_energy": "O 94%", "motion": "stretches Mo–O"}, {"frequency_cm-1": 584, "symmetry": "E (⊥ c)", "relative_intensity": 1, "raman_active": true, "kinetic_energy": "O 91%", "motion": "stretches Mo–O"}, {"frequency_cm-1": 690, "symmetry": "B2", "relative_intensity": null, "raman_active": true, "kinetic_energy": "O 80%, Ti 15%", "motion": "stretches Ti–O"}, {"frequency_cm-1": 695, "symmetry": "A1 (∥ c)", "relative_intensity": 2, "raman_active": true, "kinetic_energy": "O 97%"}, {"frequency_cm-1": 759, "symmetry": "B2", "relative_intensity": null, "raman_active": true, "kinetic_energy": "O 85%", "motion": "stretches Mo–O"}, {"frequency_cm-1": 836, "symmetry": "A1 (∥ c)", "relative_intensity": 1, "raman_active": true, "kinetic_energy": "O 100%", "motion": "stretches Mo–O"}, {"frequency_cm-1": 865, "symmetry": "B2", "relative_intensity": null, "raman_active": true, "kinetic_energy": "O 95%", "motion": "stretches Mo–O and Ti–O"}]}}, "ground_state": {"method": "r²SCAN", "program": "dft", "energy_above_hull_meV_per_atom": 78, "magnetic_order": "none"}, "notes_on_the_results": {"notes": ["No line or strength counts as a value, since the structure is unstable.", "The Born charges, as means over directions and each element's atoms, are 2.41 for Mg, 6.98 for Ti, 8.74 for Mo and −3.02 for O. A line's dipole needn't follow from the mean Born charges, since their principal values run from −6.34 to −1.32 for O.", "An imaginary frequency means that in r²SCAN the crystal would distort along that vibration. Moving the atoms along the vibration at 179i cm⁻¹ would lower the space group to Cm or Pc, or further, depending on how its components are combined."]}, "run_times": {"this_property": ["r²SCAN DFPT Γ-point phonons, permittivity and Born charges with their ground state (18 atoms, 72 k-points, further k-points of its own for the field's response): 94 s on 16 vCPUs (Intel Xeon)."]}}